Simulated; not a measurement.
{"formula": "Zr2TiPd4As4", "space_group": "Pm", "property": "surface energy and work function", "of": {"face": "(1 0 -1)", "terminations": ["half a plane of As, with Pd at 0.48 Å beneath it as cut", "half a plane of As, with Pd at 0.21 Å, Pd at 0.98 Å, As at 1.21 Å and Pd at 1.63 Å beneath it as cut"]}, "method": {"name": "r²SCAN on a slab", "program": "dft", "known_error": "In our r²SCAN tests, work functions were 0.2 eV too low on average and up to 0.7 (37 faces of 16 crystals), and five elements' mean surface energies within 21% of measurement; compounds' are untested."}, "notes": ["The surface stress is rough: in our test on one face of a metal, it went from 0.8 to 1.9 N/m with the mesh and the thickness.", "The cut leaves half of one plane on each side, and a face that ends in a whole plane can have very different values.", "The slab's two sides differ, so its energy and stress are their means, and any pair of numbers is in the order of the terminations.", "The slab is bare and stoichiometric. A learned potential (PET-OMat) chose its cut and starting positions, from which r²SCAN relaxed it, with its middle held. A reconstruction may have been missed, and no other thickness was tried."], "structure": {"cell": {"a": 6.513, "b": 3.885, "c": 7.672, "beta": 90.69}, "sites": [["Zr", "1a", 0, 0, 0], ["Zr", "1b", 0.0837, 0.5, 0.3805], ["Ti", "1a", 0.5043, 0, 0.8716], ["Pd", "1a", 0.3985, 0, 0.2584], ["Pd", "1a", 0.9065, 0, 0.6294], ["Pd", "1b", 0.1805, 0.5, 0.7498], ["Pd", "1b", 0.6886, 0.5, 0.1276], ["As", "1a", 0.3263, 0, 0.5758], ["As", "1a", 0.794, 0, 0.3164], ["As", "1b", 0.296, 0.5, 0.0606], ["As", "1b", 0.7615, 0.5, 0.8051]], "relaxed_in": "r²SCAN", "starting_structure": "a calculated one from the Open Quantum Materials Database", "slab": {"atoms": 66, "thickness_A": 15.0, "surface_cell": {"a": 7.77, "b": 10.0, "gamma": 90.0}}}, "values": {"mean_surface_energy_J_per_m2": 1.21, "work_function_eV": [4.67, 4.76], "mean_tensile_surface_stress_averaged_over_directions_N_per_m": 0.9, "outer_atoms_move_out_from_slab_middle_A": [{"As": -0.09}, {"As": -0.13}]}, "ground_state": {"method": "r²SCAN", "program": "dft", "energy_above_hull_meV_per_atom": 0, "magnetic_order": "none"}, "notes_on_the_results": {"notes": ["Relaxing forms new Pd–Pd bonds of 2.75 Å in place of severed ones.", "The cut breaks 15.4 Pd–As (2.49 to 2.77 Å), 7.7 Zr–Pd (2.90 to 2.98 Å), 5.1 Pd–Pd (2.90 Å), 5.1 Ti–Pd (3.05 to 3.23 Å), 3.9 Zr–As (2.77 to 2.83 Å), 2.6 Ti–As (2.79 Å) and 2.6 Zr–Ti (3.44 Å) bonds per nm², for the two new faces together.", "Another cut of this face gives 1.22 J/m², as the mean of its two sides."]}, "run_times": {"this_property": ["The learned potential PET-OMat, first guess at the structure, which DFT may not use (11 atoms): 10 s on 4 vCPUs (AMD EPYC).", "The learned potential PET-OMat, screening and relaxations of candidate slabs, 3 runs (at most 112 atoms): from 50 s (1 face) to 5.2 min (14 faces) on 16 vCPUs, summing to 7.5 min.", "r²SCAN relaxation in a fixed cell, 6 runs (cell with vacuum): from 37 s (22 atoms, 60 k-points, 6 steps) to 8.7 min (66 atoms, 20 k-points, 11 steps) on 16 vCPUs, summing to 19 min.", "r²SCAN single point, 12 runs: from 31 s (22 atoms, 112 k-points, cell with vacuum) to 6.8 min (66 atoms, 42 k-points, cell with vacuum) on 16 vCPUs, summing to 20 min.", "Together these used 12 vCPU-hours.", "These runs were for 6 cuts of its faces together."]}}